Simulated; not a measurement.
{"formula": "CaFe4Sb12", "space_group": "Im-3", "property": "relaxed structure and ground state", "method": {"name": "BEEF-vdW", "program": "VASP 6.6.1", "in_general": "The crystal is relaxed with density functional theory in VASP, a plane-wave PAW code, using BEEF-vdW, a nonlocal van der Waals functional that was trained on molecules, solids and surfaces, with spin. DFT starts from a learned potential's guess (PET-MAD or PET-OMat) where that lies near the starting structure, and from the starting structure too where the guess goes far. A few collinear magnetic orders are tried wherever a moment survives, and the relaxation keeps the starting symmetry unless such an order lowers it. All this is at 0 K, for perfectly ordered crystals, without zero-point energy, spin–orbit coupling or a Hubbard U. VASP gives the energies, forces and stresses, and our own optimiser moves the atoms and the cell, with the stress corrected for the finite cutoff."}, "caution": "Some of these results are doubtful; see the notes after them.", "values": {"volume_Å3_per_atom": 23.43, "density_g_per_cm3": 7.19, "formation_energy_eV_per_atom": -0.072, "band_gap_eV": 0.0, "magnetic_order": "ferromagnetic", "net_spin_moment_μB_per_formula_unit": 1.98, "largest_atomic_spin_moment_μB": 0.69}, "structure": {"cell": {"a": 9.27}, "sites": [["Ca", "2a", 0, 0, 0], ["Fe", "8c", 0.25, 0.25, 0.25], ["Sb", "24g", 0, 0.1609, 0.3343]], "relaxed_in": "BEEF-vdW", "starting_structure": "a calculated one from the Materials Project", "before_relaxation": {"space_group": "Im-3", "cell": {"a": 9.159}, "sites": [["Ca", "2a", 0, 0, 0], ["Fe", "8c", 0.25, 0.25, 0.25], ["Sb", "24g", 0, 0.1606, 0.3349]]}}, "notes_on_the_results": {"notes": ["Relaxed CaFe₄Sb₁₂: space group Im-3, 17 atoms in the primitive cell, 23.43 Å³ per atom, 7.19 g/cm³", "Neighbours: Ca has 12 Sb at 3.44 Å [distorted icosahedron]. Fe has 6 Sb at 2.58 Å [octahedron, angles 85 to 95°]. Sb has 2 Fe at 2.58 Å (128° apart), 2 Sb at 2.98 and 3.07 Å and 1 Ca at 3.44 Å.", "Formation energy: −0.072 eV per atom, from fcc Ca (space group Fm-3m), ferromagnetic bcc Fe (space group Im-3m) and rhombohedral Sb (space group R-3m).", "Magnetism: undecided, since the lowest states are too close to rank with confidence. One has opposed spins and no net moment, and the results here are for another, which is ferromagnetic, with a net moment of 1.98 μB per formula unit (μ₀M = 0.058 T). The moments within atomic spheres, whose radii are about 0.4 of each atom's shortest bond and so grow with it, are Ca −0.06, Fe 0.69 μB.", "This is the lowest state found from ten collinear starts. On the structure relaxed from parallel spins, rougher runs with fewer k-points give the states these energies in meV per Fe, by the share of Fe–Fe pairs that are opposed: all at 4.63 Å (1.0 μB on Fe), −1.0; parallel, 0; 1/3 at 4.63 Å (0.9 μB on Fe), +1.0; half at 4.63 Å, +4.6. With each relaxed and with the full k-points, the best other state lies 2.9 meV per Fe higher. The list leaves out further states, from +9.8 up.", "Band gap (BEEF-vdW): none, so it is a metal. The density of states at the Fermi level, averaged over about 0.1 eV, is 0.69 per eV per atom. Its spin polarisation is 99%, in favour of the minority spin. It isn't a half-metal: the majority spin has a gap of 0.20 eV, but the Fermi level lies 0.16 eV below it."]}, "run_times": {"this_calculation": ["VASP, BEEF-vdW single point, 17 runs: from 2.0 min (17 atoms, 4×4×4 k-mesh, light settings) to 41 min (34 atoms, 32 k-points, spin-polarised, light settings) on 32 vCPUs, summing to 3.7 h.", "The learned potential PET-OMat, finite-difference Hessian to precondition DFT's relaxation, 6 runs: from 9 s to 13 s (both of those: 17 atoms) on 4 vCPUs (AMD EPYC), summing to 67 s.", "VASP, BEEF-vdW relaxation, 6 runs (spin-polarised): from 13 min (17 atoms, 4×4×4 k-mesh, 3 steps) to 90 min (34 atoms, 3×3×3 k-mesh, 8 steps) on 32 vCPUs, summing to 3.7 h.", "VASP, BEEF-vdW single point with band energies (17 atoms, 108 k-points, bands at 36 k-points, spin-polarised): 21 min on 32 vCPUs (AMD EPYC).", "Together these used 247 vCPU-hours."]}}